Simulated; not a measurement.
{"fragment": "H", "formula": "H", "covered_by": "Si*, 12 in the cell, or 8.9 a nm²", "face": "Mo₃Si(110)", "about": "Part of a network of reactions for the thermal atomic layer deposition of Mo3Si on itself. The slab was cut from the crystal at rev-vdW-DF2's lattice (a = 4.891 Å), and is 6.7 Å thick, with its lowest 44% of atoms held and Si outermost. In rev-vdW-DF2 it had the lowest surface energy of 15 endings of 5 low-index faces that aren't polar, each in its smallest cell, at chemical potentials midway between those of the film's equilibria with its two neighbouring solids. In rev-vdW-DF2's tests of this slab with Cl, CO and an adatom, a finer k-mesh than the energies' moved an energy of adsorption by up to 0.008 eV (0.5%), a wider cell (where the site was the same) by 0.005 eV (0.3%), and more held layers by 0.05 eV (3.1%), where the percentages are of those energies' mean size.", "method": "Plane-wave PAW DFT in our DFT code. rev-vdW-DF2 made the structures and vibrations, from starts that learned potentials proposed, and r²SCAN+rVV10, optB88-vdW and RPBE are single points on those structures. optB88-vdW is close kin to rev-vdW-DF2, so their agreement shows little. RPBE has no dispersion, so it binds large fragments too weakly, to the slab and to each other. A star marks what is adsorbed. Energies are electronic, with no zero-point energy unless they say so. PET-MAD ran with D3 dispersion. The slab is Mo48Si24, with its lowest 32 atoms held, in a cell of 1.35 nm² by 22.5 Å, with a dipole correction. Its k-mesh is 2×2 shifted for structures and 3×3 shifted for energies, which are extrapolated from a Gaussian smearing of 0.2 eV. Each energy had a search for lower electronic states. rev-vdW-DF2's also tested for a magnet, and the other methods have spin only where it found one. In a bond or a structure the slab's atoms are marked (s) and the layer's (l), and z is from the slab's highest atom under the layer alone. Atoms count as bonded within 1.22 times the sum of their covalent radii plus 0.1 Å, and hollows of different stacking aren't told apart. Wavenumbers are with the slab held still, so by the reduced mass the stretch of a bond to one of its atoms is too low, by up to about half where that atom is much the lighter. The layer is held still too, so the stretch of a heavy atom's bond to one of its light atoms can be several times too low. The layer serves as the surface. Its atoms stay near their places in the lowest arrangement found in which all touch the slab, and none of the slab's moves by over about 1.8 Å. Each energy is taken against that layer alone. Whatever the equation names is added to the whole layer. Whether such a layer would form, or last at a process's temperature, isn't tested here.", "the_layer_alone_in_rev-vdW-DF2": {"copies_by_their_bonds": {"Si to 3 Mo and 2 Si": 6, "Si to 2 Mo and 2 Si": 4, "Si to 3 Mo and 1 Si": 2}, "contacts_of_bonding_length_between_copies": {"Si–Si": 9}}, "known_errors": ["Against 9 binding energies of H, O and small molecules on Ru, Rh and Ir, derived from measurements, the mean absolute error was 0.33 eV (29% of the mean size) in rev-vdW-DF2, 0.49 (43%) in r²SCAN+rVV10, 0.33 (29%) in optB88-vdW and 0.29 (25%) in RPBE. In rev-vdW-DF2, all of them were too strong. RPBE's error is mostly that of NH₃ and two alkanes, which it binds too weakly or not at all. In rev-vdW-DF2, 7 differences between them of over 0.2 eV (0.61 on average) were 25% off, and 100% had the right sign. So rev-vdW-DF2 missed our pass mark (0.2 eV and 25%, with differences under 50% off and 85% right in sign). Trends between faces are barely tested. No measured case had a halogen, a precursor or a large ligand, or was on Mo or a compound.", "That check is of clean faces. Among spectators only two values were checked, water's binding among O on Ru and CO's barrier to burning among O on Rh (with 0.44 of a layer, against the measured 0.5), and the mean absolute error was 0.18 eV (20% of the mean size) in rev-vdW-DF2, 0.33 (37%) in r²SCAN+rVV10, 0.18 (21%) in optB88-vdW and 0.27 (30%) in RPBE. These are too few for a pass.", "A lower arrangement may exist. A fragment that is no step's reactant has seldom had such a start.", "Of 161 random states and tops on covered faces, a search twice as long from another seed found one lower by over 0.1 eV for 29 (18%), by 1.12 eV at most, and only a higher one for 25. It found one for 1 of the 2 that had none.", "In 14 random cases with no spin in the narrower cells, VASP's r²SCAN+rVV10 gave the saddles' heights over their two ends within 0.008 eV of this program's on average (1.0% of their mean size), and 0.04 eV at worst."], "search": "The learned potential PET-MAD relaxed 32 starts. Another learned potential relaxed the lowest again, with more starts. DFT relaxed 2 of the proposed structures.", "reaction": "0.5 H2(g) → H*", "its_energy_eV": {"covered": {"rev-vdW-DF2": -0.4, "r²SCAN+rVV10": -0.56, "optB88-vdW": -0.4, "RPBE": -0.34, "range": "0.22 eV, 52% of their mean size (0.16 eV without RPBE)", "signs": "agree"}, "clean": {"rev-vdW-DF2": -0.09, "r²SCAN+rVV10": -0.14, "optB88-vdW": -0.02, "RPBE": 0.07}}, "rise_from_the_clean_face_eV": {"rev-vdW-DF2": -0.31, "r²SCAN+rVV10": -0.42, "optB88-vdW": -0.38, "RPBE": -0.4, "range": "0.11 eV, 29% of their mean size (0.11 eV without RPBE)", "signs": "agree"}, "in_rev-vdW-DF2": {"bonded": "H to 1 Si", "bonded_on_the_clean_face": "H to 3 Mo", "bonds_to_the_slab_Å": {"H1–Si(l)": [1.5]}, "bader_charge_e": -0.6, "work_function_eV": {"the_layer_alone": 4.97, "with_it": 4.87}, "wavenumbers_cm-1": "442 580 2068", "structure_Å": "H1 0.00 0.00 2.76; Si(l) 0.60 0.05 1.39"}, "run_times": ["a search for a fragment's layers with the learned potential PET-MAD (104 atoms): 2,033 s on 16 vCPUs (AMD EPYC).", "anneals by molecular dynamics, and relaxations with a learned potential, and not DFT (84 atoms): 94 s on one shared H100.", "relaxations with a learned potential, and not DFT, 2 runs (84 to 85 atoms): 1 to 6 s each on one shared H100.", "rev-vdW-DF2 relaxation of a slab in our DFT code, 6 runs (84 to 85 atoms): 54 to 121 s each on 16 vCPUs (AMD EPYC, Intel Xeon).", "rev-vdW-DF2 single point on a slab in our DFT code, with a search for lower electronic states, 3 runs (84 to 85 atoms): 26 to 325 s each on 16 vCPUs (AMD EPYC).", "a search for a fragment's poses with the learned potential PET-MAD (85 atoms): 88 s on 16 vCPUs (AMD EPYC).", "r²SCAN+rVV10 single point on a slab in our DFT code, with a search for lower electronic states, 2 runs (84 to 85 atoms): 130 to 591 s each on 16 vCPUs (AMD EPYC, Intel Xeon).", "optB88-vdW single point on a slab in our DFT code, with a search for lower electronic states, 2 runs (84 to 85 atoms): 60 to 133 s each on 16 vCPUs (AMD EPYC, Intel Xeon).", "RPBE single point on a slab in our DFT code, with a search for lower electronic states, 2 runs (84 to 85 atoms): 43 to 91 s each on 16 vCPUs (AMD EPYC).", "rev-vdW-DF2 force constants of an adsorbate by finite differences in our DFT code (85 atoms): 142 s on 16 vCPUs (Intel Xeon)."]}